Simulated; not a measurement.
{"material": "I-42m V₃S(110) on Fm-3m Ir(111)", "family": "joints between two conductors", "design": {"substrate": "Ir", "film": "V3S", "fit": 1}, "method": "One abrupt interface between two stoichiometric slabs in vacuum, at 0 K, with the film strained to the substrate. Indices are on the axes of each space group's standard setting. Each crystal was relaxed beforehand in r²SCAN+rVV10 in VASP. The learned potential PET-MAD ranked its faces and endings, and with D3 chose the arrangement, and but for magnetic metals and some other magnets set the film's thinning and inner displacements and each slab's far face, which DFT holds as they are. r²SCAN+rVV10 in our DFT code (PAW, 480 eV, dipole correction) relaxed up to 6 Å on each side of the interface, and the same atoms of each slab alone, for up to three pairs of endings. The values are those of the pair with the highest work of separation less the cost of its two cuts, which is the potential's less what the bare slabs gain in DFT.", "check_against_measurements": {"summary": "The works were compared with published values for 30 pairs. The 6 pairs of solid elements, whose values rest on estimated surface energies, were 0.27 J/m² off (root mean square), but the 24 of a metal on a carbide, nitride or boride, mostly measured as liquid drops and then raised by 28% (the median by which the solid metals' calculated surface energies exceed their liquids' measured surface tensions), were 1.3 J/m² too high on average, and their differences hardly beat predicting none (1.15 against 1.26 J/m²). The work functions of 41 faces, nearly all of elements, were 0.31 eV off, and 0.11 eV too low on average. Works between other compounds, and the distance, are unchecked. About a fifth of the library was added after this comparison: most of its magnets, ordered alloys and semimetals, every crystal of over 24 atoms, and those with Pr, Nd or a noble gas.", "properties": {"work of separation": {"bar": "missed, with an error in a change of 1.18 J/m², against a bar of 0.45 and 1.44 for predicting no change", "least_change_taken_as_resolved": "1.45 J/m²"}, "contact potential": {"bar": "missed, with an error in a change of 0.41 eV, against a bar of 0.30 and 0.82 for predicting no change", "least_change_taken_as_resolved": "0.45 eV"}}}, "warnings": ["Nothing tests how far the two crystals would react in time, or whether this interface could be grown. Other faces, endings or oxygen contents can give very different values."], "substrate": {"formula": "Ir", "space_group": "Fm-3m", "lattice_lengths_A": [3.833, 3.833, 3.833], "face": "(111)", "cells_in_the_ending": 1, "outer_planes_before_relaxing": "Ir, Ir at 2.2 Å", "bare_work_function_eV": 5.62}, "film": {"formula": "V3S", "space_group": "I-42m", "lattice_lengths_A": [9.382, 9.382, 4.521], "face": "(110)", "cells_in_the_ending": 1, "outer_planes_before_relaxing": "V₃, S₂ at 0.7 Å, V at 1.4 Å, V₄ at 2.7 Å", "on_the_relaxed_bare_face": "each element's outermost atom lies at a depth of 0.0 Å for S and 0.0 Å for V", "note": "The lattice lengths are the unstrained crystal's, and the bare levels the strained film's.", "bare_work_function_eV": 3.5}, "fit": "1 cell of V₃S(110) on 5 of Ir(111), with [001] along [1-21], in 31.8 Å² and 62 atoms; the film is strained by +3.8% and +2.1% in the plane and −2.6% along its normal", "values": {"work_of_separation_J_per_m2": 4.66, "shortest_distance_across_A": 2.48, "contact_potential_eV": -2.12}, "standard_errors": {}, "definitions": {"work_of_separation_J_per_m2": "The energy to part the interface into two relaxed slabs, with the film still strained.", "shortest_distance_across_A": "The shortest distance between an atom of the substrate and one of the film.", "contact_potential_eV": "The film's work function less the substrate's, on the bare faces that join."}, "search": ["the learned potential PET-MAD, with D3's dispersion, relaxed 32 placings, and has a work of separation of 4.91 J/m² for this one", "V₃S ends, before relaxing and in one cell of its face, in V₃, S₂ at 0.7 Å, V at 1.4 Å, V₄ at 2.7 Å"], "other_endings": [], "bonding": "shortest distance across 2.48 Å (V–Ir, the film's atom first); contacts within 1.17 times their covalent radii and 0.7 Å of both atoms' shortest: V–Ir 40.9 per nm² at 2.48–3.15 Å", "structure": {"cell_A": [[0.0, 4.694, 0.0], [-6.775, -2.347, 0.0], [0.0, 0.0, 38.4]], "symbols": "Ir Ir Ir Ir Ir Ir Ir Ir Ir Ir Ir Ir Ir Ir Ir Ir Ir Ir Ir Ir Ir Ir Ir Ir Ir Ir Ir Ir Ir Ir V V V S S V V V V V V S S V V V V V V S S V V V V V V S S V V V", "substrate_atoms": 30, "positions_from_the_learned_potential_A": [[-4.06, 0.78, 7.13], [-5.42, 1.56, 9.29], [-5.42, -0.0, 11.49], [-4.06, 0.78, 13.72], [-5.41, 1.54, 15.89], [-5.42, 0.01, 18.14], [-1.35, 0.78, 7.13], [-2.71, 1.56, 9.29], [-2.71, -0.0, 11.49], [-1.36, 0.78, 13.72], [-2.71, 1.56, 15.95], [-2.7, 0.08, 18.63], [-2.71, 3.13, 7.13], [-4.06, -0.78, 9.29], [-4.07, 2.35, 11.49], [-2.71, 3.13, 13.73], [-4.06, -0.77, 15.94], [-4.06, 2.39, 18.11], [-5.42, -1.57, 7.13], [-6.77, -0.78, 9.29], [0.0, 0.0, 11.49], [-5.41, -1.57, 13.73], [-0.01, 1.54, 15.89], [-6.77, -2.34, 18.14], [-6.77, 0.78, 7.13], [-1.35, 3.91, 9.29], [-1.36, 2.35, 11.49], [-0.01, 3.12, 13.73], [-1.36, 3.92, 15.94], [-1.36, 2.39, 18.11], [-2.73, 0.03, 31.24], [-5.21, -0.99, 31.09], [-0.24, 3.7, 31.09], [-4.65, 1.4, 31.27], [-0.8, 1.4, 31.27], [-2.73, 2.56, 30.34], [-4.02, 0.11, 29.13], [-1.44, 0.11, 29.14], [-5.36, 2.4, 29.12], [-0.11, 2.4, 29.12], [-2.73, 2.58, 27.93], [-0.8, 1.31, 27.21], [-4.65, 1.33, 27.2], [-0.32, 3.63, 26.84], [-5.14, -1.03, 26.85], [-2.72, 0.18, 26.53], [-2.71, 2.53, 25.28], [-5.14, 1.3, 24.94], [-0.3, 1.3, 24.94], [-4.67, -1.05, 24.55], [-0.76, 3.64, 24.54], [-2.72, 0.16, 23.85], [-3.93, 2.38, 22.7], [-1.51, 2.38, 22.7], [-5.42, 0.17, 22.7], [-0.01, 0.17, 22.71], [-2.71, 0.16, 21.38], [-0.68, 3.61, 20.92], [-4.74, -1.08, 20.91], [-0.25, 1.35, 20.27], [-5.18, 1.35, 20.27], [-2.71, 2.51, 20.2]], "relaxed_positions_A": [[-4.06, 0.78, 7.13], [-5.42, 1.56, 9.29], [-5.42, 0.0, 11.49], [-4.06, 0.78, 13.7], [-5.41, 1.54, 15.88], [-5.44, 0.01, 18.11], [-1.35, 0.78, 7.13], [-2.71, 1.56, 9.29], [-2.71, 0.0, 11.49], [-1.36, 0.78, 13.71], [-2.71, 1.55, 15.94], [-2.71, 0.06, 18.61], [-2.71, 3.13, 7.13], [-4.06, -0.78, 9.29], [-4.07, 2.35, 11.49], [-2.71, 3.12, 13.72], [-4.06, -0.77, 15.94], [-4.06, 2.39, 18.12], [-5.42, -1.57, 7.13], [-6.77, -0.78, 9.29], [0.0, 0.0, 11.49], [-5.41, -1.57, 13.72], [-0.01, 1.54, 15.88], [-6.76, -2.33, 18.11], [-6.77, 0.78, 7.13], [-1.35, 3.91, 9.29], [-1.36, 2.35, 11.49], [-0.01, 3.12, 13.72], [-1.36, 3.92, 15.94], [-1.36, 2.38, 18.11], [-2.71, -0.01, 31.34], [-5.2, -1.04, 31.18], [-0.22, 3.65, 31.19], [-4.64, 1.35, 31.36], [-0.79, 1.35, 31.36], [-2.71, 2.51, 30.43], [-4.01, 0.07, 29.23], [-1.43, 0.07, 29.24], [-5.34, 2.36, 29.21], [-0.1, 2.36, 29.21], [-2.71, 2.53, 28.02], [-0.79, 1.27, 27.3], [-4.63, 1.29, 27.29], [-0.31, 3.58, 26.94], [-5.13, -1.07, 26.94], [-2.71, 0.13, 26.62], [-2.7, 2.48, 25.37], [-5.13, 1.24, 25.03], [-0.29, 1.24, 25.03], [-4.66, -1.09, 24.63], [-0.75, 3.6, 24.62], [-2.71, 0.1, 23.89], [-3.91, 2.33, 22.78], [-1.51, 2.33, 22.78], [-5.44, 0.13, 22.77], [0.02, 0.13, 22.77], [-2.71, 0.14, 21.4], [-0.64, 3.55, 20.99], [-4.78, -1.15, 21.0], [-0.3, 1.26, 20.24], [-5.12, 1.26, 20.24], [-2.71, 2.51, 20.19]], "largest_force_eV_per_A": 0.014}, "run_times": ["structure search with the learned potential PET-MAD and D3 (62 atoms): 147 s on 16 vCPUs (AMD EPYC).", "r²SCAN+rVV10 relaxation of a slab in our DFT code, 3 runs (30 to 62 atoms): 31 to 243 s each on 16 vCPUs (AMD EPYC).", "r²SCAN+rVV10 single point of a slab in our DFT code, 3 runs (30 to 62 atoms): 29 to 189 s each on 16 vCPUs (AMD EPYC, Intel Xeon)."]}